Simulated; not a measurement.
{"formula": "V2MnPd6", "space_group": "C2/m", "property": "Bader charges", "method": {"name": "r²SCAN, with Bader's analysis of the density", "program": "our DFT code", "known_error": "In our tests on over 100 crystals, our DFT code's and VASP's mean charges of an element differed by 0.01 e in the median, and by about 0.3 e at most, in perchlorates, where our DFT code's match a calculation with all the electrons."}, "notes": ["Sites are numbered by element in the order of the structure's list, and are given only where an element's atoms differ by 0.05 e or more.", "A Bader charge is not an oxidation state: in a salt it's usually smaller, and in an alloy it also counts how the atoms share the space.", "Our own script averages the atoms' charges, and gives any maximum of the density on a bond between two like atoms of a non-metal or metalloid to those atoms.", "Electrons between the atoms, as in an electride, count as an atom's unless the density has a maximum there.", "The remaining notes are on the crystal's structure and ground state.", "r²SCAN can give a metal moments that are too large, or that the real one lacks, and can choose the wrong order."], "values": {"mean_charges_e": {"V": 1.17, "Mn": 0.69, "Pd": -0.51}, "charges_of_unlike_sites_e": {"Pd1": -0.48, "Pd2": -0.36, "Pd3": -0.68}, "mean_basin_volumes_Å3": {"V": 10.5, "Mn": 11.5, "Pd": 16.6}}, "structure": {"cell": {"a": 8.623, "b": 3.932, "c": 8.177, "beta": 107.29}, "sites": [["V", "4i", 0.3252, 0, 0.7698], ["Mn", "2a", 0, 0, 0], ["Pd", "4i", 0.0013, 0, 0.3241], ["Pd", "4i", 0.3345, 0, 0.446], ["Pd", "4i", 0.3363, 0, 0.1043]], "relaxed_in": "r²SCAN", "starting_structure": "a calculated one from the Alexandria database"}, "ground_state": {"method": "r²SCAN", "program": "our DFT code", "energy_above_hull_meV_per_atom": 68, "magnetic_order": "ferrimagnetic"}, "run_times": {"this_property": ["Our DFT code, r²SCAN single point with Bader charges (9 atoms, 675 k-points, spin-polarised): 76 s on 16 vCPUs (AMD EPYC)."]}}